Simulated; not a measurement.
{"formula": "CaAu10In", "space_group": "Pmmm", "property": "orbital make-up of the electronic states", "method": {"name": "r²SCAN, with Löwdin's projections of the states", "program": "our DFT code", "known_error": "In our tests on 61 crystals, our DFT code and VASP agreed within 0.05 eV on a centre and 1 point on a share nine times in ten, but another choice of orbitals often changes a share by 10 to 60% of itself, and typically moves a centre by 0.1 eV, or by 0.3 for an early metal's d and 0.7 for a metal's p."}, "notes": ["Our DFT code projects the states on free atoms' orbitals, made orthogonal by Löwdin's method, and our own script averages over energy, so counts and shares are approximate.", "A shell's centre is the mean energy of the middle 80% of its filled states, over all its element's atoms, and its marks are the means around their 10% and 90% points. Its count includes its share of the bonds, so a formally empty shell has one too.", "Energies are from the Fermi level, and states are counted down to −12 eV, or −17 for In 5s and In 5p. A shell may have gaps between its marks, so its centre is a mean and needn't be a level. Weight in a distant band can pull a mark far out, and the centre too.", "Densities of states are of both spins, and are converged to about 5%, except beside narrow peaks and in dips. Those at the Fermi level are averaged over about 0.1 eV, so beside a steep edge they take in its tail.", "The empty d shell of Ca is projected on for the shares, and not for the counts.", "The d shell of Ca is wide enough to take in part of the neighbours' states, so its weight at the Fermi level can be too high.", "These states are calculated without spin–orbit coupling, which would split Au 5d and In 5p."], "caution": "Some of these results are doubtful; see the notes after them.", "values": {"filled_shells": {"Au 5d": {"electrons_per_atom": 9.8, "centre_eV": -4.52, "lower_mark_eV": -6.4, "upper_mark_eV": -2.7}, "In 5s": {"electrons_per_atom": 1.7, "centre_eV": -4.56, "lower_mark_eV": -7.5, "upper_mark_eV": -1.3}, "In 5p": {"electrons_per_atom": 1.8, "centre_eV": -3.67, "lower_mark_eV": -7.0, "upper_mark_eV": -0.3}}, "states_at_the_fermi_level_per_eV_per_atom": 0.33, "mean_states_per_eV_per_atom_in_ranges_from_the_fermi_level": {"−1.5 to 0 eV": 0.24, "−0.3 to 0 eV": 0.31, "0 to 0.3 eV": 0.32, "0 to 1.5 eV": 0.37}, "shares_at_the_fermi_level_percent": {"Au 5d": 25, "In 5p": 20, "Ca 3d": 6, "In 5s": 3, "the rest": 46}, "states_at_the_fermi_level_per_eV_per_atom_of_its_element": {"Ca 3d": 0.24, "Au 5d": 0.098, "In 5s": 0.12, "In 5p": 0.78}}, "structure": {"cell": {"a": 4.658, "b": 5.61, "c": 9.476}, "sites": [["Ca", "1a", 0, 0, 0], ["Au", "1d", 0.5, 0, 0.5], ["Au", "1f", 0.5, 0.5, 0], ["Au", "2q", 0, 0, 0.3362], ["Au", "2r", 0, 0.5, 0.1805], ["Au", "4v", 0.5, 0.243, 0.2422], ["In", "1g", 0, 0.5, 0.5]], "relaxed_in": "r²SCAN", "starting_structure": "a calculated one from the Alexandria database"}, "ground_state": {"method": "r²SCAN", "program": "our DFT code", "energy_above_hull_meV_per_atom": 54, "magnetic_order": "none"}, "notes_on_the_results": {"notes": ["Within 1.5 eV of the Fermi level the density of states, per eV and atom and averaged over about 0.1 eV, is highest (0.40) at +0.90 eV. Within 1.5 eV of the Fermi level it is lowest (0.20) at −1.25 eV.", "The rest of the states lies in shells that aren't named, such as most elements' outer s, or in no orbital, as between the atoms. At the Fermi level it is so large that the named shells are a poor description. Most metals' empty p shells aren't projected on, so their neighbours' counts and shares take in part of that weight."]}, "run_times": {"this_property": ["Our DFT code, r²SCAN single point with density of states, 2 runs (12 atoms, 224 k-points, 1,176-point k-mesh for the density of states): 62 to 76 s each on 16 vCPUs (Intel Xeon).", "Of these, the runs added for the analysis of the shells (methods run: r²SCAN) used 20 vCPU-minutes.", "Of these, the runs added for the analysis of the Fermi level (methods run: r²SCAN) used 17 vCPU-minutes.", "A calculation may also rest on runs that weren't added for it."]}}